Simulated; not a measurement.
{"title": "A matched pair for the selective deposition of HfO₂: HfCl₄, with no inhibitor, on O-covered Ru and on SiO₂", "precursor": "HfCl₄ [hafnium tetrachloride]", "series": ["Selective deposition: HfCl₄ [hafnium tetrachloride], with no inhibitor, on two surfaces. The first is each member in turn, and the second is amorphous SiO₂ with 4.1 OH per nm²", "Selective deposition: each precursor, with no inhibitor, on two surfaces. The first is Ru(0001), with a quarter layer of O in hcp hollows (2×2), and the second is amorphous SiO₂ with 4.1 OH per nm²"], "method": "Plane-wave PAW DFT, on periodic slabs. Learned potentials quenched any glass and proposed the poses and paths, and r²SCAN+rVV10 refined the lowest, so it gives the structures, bond lengths and charges. The other functionals' energies are single points on those structures, with hybrids only where the slab has a gap. A lower pose or path may exist, and only a few sorts of first reaction were searched.", "known_errors": "Such calculations failed our test of whether they predict a measured selectivity. A kinetic rule, which we fixed beforehand, turned their energies into a call of growth on one surface, on the other, or with no selectivity. It was right for 22 of 50 published cases (44%), where always saying “no selectivity” is right for 25. Of the 25 selective cases it got 6 and had 3 backwards, and it called 9 of the other 25 selective. Where all the functionals agreed it was right for 19 of 38. On 24 further cases it got 11, as does that same guess. This tests the slabs, the energies and that rule together, and says nothing of any one energy's accuracy. The simpler comparisons of rates that are given here weren't tested themselves, and neither they nor the methods' agreement should be read as a forecast of whether or where a film grows. Each surface is one small, ideal patch, which is taken to stay as it is. A rate is that of the most reactive site that was found, however scarce, so a face with few such sites can seem as reactive as one with many. Steps, grain boundaries, dirt, later reactions, the precursor's decomposition in the gas and the growth of nuclei are left out, so a ratio of first steps' rates isn't a film's selectivity. This method's transition states missed our check against measurements: r²SCAN+rVV10 put 18 of 19, mostly of small molecules on silicon and metals, lower against the gas than experiments do, and was off by 0.38 eV on average (76% of their mean size, or 3.7 decades in a rate at 250 °C), and rev-vdW-DF2 by 0.30 eV (59%). A second check judged r²SCAN+rVV10's mean errors by pass marks that we fixed beforehand. Its measurements are mostly of small molecules, and its desorptions mostly of weakly bound ones, near 200 K. The 55 free-energy barriers to desorption from metals were 22% off, mostly too high, which passes, but is no better than guessing one value for all (rev-vdW-DF2 was 30% off, mostly too low, and misses). Without Au and Ag r²SCAN+rVV10's error is 32%, which would miss. The 31 on bare oxides and graphite were 18% off, which passes (rev-vdW-DF2 was 29% off, and misses). The 20 prefactors of desorption were 1.5 decades off, mostly too high, which only just passes, but is no better than guessing one value for all. The 16 free-energy barriers to a first reaction on metals were 26% off, mostly too low, which misses (rev-vdW-DF2 was 26% off, mostly too low, and misses). The 14 free-energy barriers to a layer's decomposition on metals were 51% off, mostly too high, which misses, and is no better than guessing one value for all (rev-vdW-DF2 was 50% off, and misses). The worst was four times too high, in a perfect layer that left its fragments no free site, and 3 more layers gave no value. The 10 chances that a precursor reacts at a collision were 4.2 decades off, too high in 8, which misses, and is no better than guessing one value for all (rev-vdW-DF2 was 4.0 decades off, too high in 8, and misses). About half of those references are our estimates from the dose that saturates a face, whereas the calculation is for its best site. The 12 chances that H₂ or CH₄ reacts at a collision with a metal were 1.6 decades off, too high in 12, which passes (rev-vdW-DF2 was 1.0 decades off, too high in 10, and passes). The 43 full layers' densities were 27% off, which misses. On metals the outcome was right for 42 of 43 molecules that react on heating, and 18 of 27 that leave whole, which misses. Another 5 of its slowest cases hadn't ended. No rate was checked for a precursor of Mo, Ru or Hf, on a native oxide, or for any precursor on a layer. The SiO₂ slab isn't in its lowest form. The values here count from the slab as it was prepared, unless they say otherwise.", "definitions": "Energies are electronic ones, in eV, with no zero-point term. A binding energy, a top and a reaction energy count from the surface and the molecule apart, and are negative where they lie lower. A reaction's top is its highest saddle, or what stands in for one, and its products may lie higher still. Its barrier is that top above the whole molecule's bound state, as it's given. No barrier was searched between that state and the gas or a path's start, so the desorption barrier is taken as the binding's size. A reaction's values are those of the site where its path was followed, and its product may lie lower at another. A table of the fastest reaction's rates takes each method's own fastest at each temperature. A star marks what is bound to the surface, and ·H a molecule or ligand that has taken up a hydrogen.", "rates": {"about": "Rates are by transition-state theory, from each named method's energies on r²SCAN+rVV10's structures, with a value for each temperature. The spread is the range of the methods' logarithms. rev-vdW-DF2 and optB88-vdW are close kin, so their agreement shows little. Gases are ideal, with their translation, rigid rotation, symmetry number and spin. Calculated vibrations are r²SCAN+rVV10's harmonic ones, of the whole molecule and of the surface's light atoms that it engages. A small imaginary one counts as real, and any under 50 cm⁻¹ is raised to that. Every site is taken to cover 0.2 nm², to match the calculated one, to ignore its neighbours and to trap each molecule that strikes it while it's empty. Desorption follows from that by detailed balance. “At once” marks a constant over kT/h, about 10¹³ s⁻¹, where this theory fails and no spread is given. A reaction's rate is how fast an unreacted site is converted for good, if that were its only reaction. A product can fall back until its by-product leaves, or until a further step uses it up, which is assumed to take a second. Only the time that a site spends unreacted is counted, so a rate can exceed that step's. The rate includes the wait for a molecule, so it can't exceed the collisions, and methods that all reach that limit may still differ on the barrier. Tunnelling, other conformers and a weakly bound molecule's free gliding are left out, so the spread isn't the whole error. These are single steps on an ideal face, and not rates of growth.", "celsius": [150, 250, 350], "pressures_Pa": {"precursor": 10}}, "surfaces": {"O-covered Ru": {"is": "Ru(0001), with a quarter layer of O in hcp hollows (2×2)", "work_function_eV": {"r²SCAN+rVV10": 5.29}}, "SiO₂": {"is": "amorphous SiO₂ with 4.1 OH per nm²", "note": "This is one patch of 1.5 nm² of one glass, whose sites differ from each other and from other patches'. It has strained small rings, and hollows about 5 Å deep.", "slab's_band_edges_from_the_vacuum_eV": {"r²SCAN+rVV10": {"highest_filled": -8.15, "lowest_empty": -1.93}, "HSE06-D3(BJ)": {"highest_filled": -9.09, "lowest_empty": -1.75}}}}, "precursor_on_the_clean_surfaces": {"O-covered Ru": {"cell": "1.01 nm², 68 atoms before the gas, 3×3 k-points and 540 eV", "whole_molecule": {"held_by": "1 bond between its Hf and the face's O, 1 bond between its Hf and the face's Ru and 4 bonds between its Cl and the face's Ru", "shortest_distances_Å": {"its Hf to the face's O": 2.01, "its Hf to the face's Ru": 2.74, "its Cl to the face's Ru": 2.49}, "its_most_stretched_bond": "Hf–Cl, by 10%", "bader_charge_of_the_bound_molecule_e": 0.0, "binding_energy_eV": {"r²SCAN+rVV10": -2.82, "rev-vdW-DF2": -2.3, "optB88-vdW": -2.34, "spread": "0.52 eV (18%)"}, "vibrations": "calculated", "desorption": {"log10_prefactor_per_second_at_250_C": 16.9, "log10_rate_constant_per_second": {"r²SCAN+rVV10": [-15.4, -9.2, -5.0], "rev-vdW-DF2": [-9.2, -4.1, -0.8], "optB88-vdW": [-9.6, -4.5, -1.1], "spread": [6.2, 5.1, 4.2]}}}, "fastest_reaction_by_r²SCAN+rVV10_at_250_C": {"equation": "HfCl₄ → HfCl₃* + Cl*", "doubts": ["Its top is the highest structure on the lowest way through all that DFT's search calculated, and may be no true saddle.", "Some of these results are doubtful; see the notes after them."], "sort": "scission of its Hf–Cl bond", "lengths_at_its_top_Å": {"Hf–Cl, parting": 3.56}, "bader_charge_of_the_gas's_atoms_at_its_end_e": 0.06, "top_eV": {"r²SCAN+rVV10": -2.53, "rev-vdW-DF2": -2.07, "optB88-vdW": -2.03, "spread": "0.50 eV (20%)"}, "reaction_energy_eV": {"r²SCAN+rVV10": -2.74, "rev-vdW-DF2": -2.3, "optB88-vdW": -2.25, "spread": "0.49 eV (18%)"}, "vibrations": "calculated", "log10_prefactor_per_second_at_250_C": 12.6, "notes_on_the_results": {"doubts": ["An approximate top stands in for its transition state, so its rate is rough. By r²SCAN+rVV10 at 250 °C its product mostly falls back, so its rate rests on the assumed further step, and would be higher if that is quicker.", "Its reaction energy is that of a lower form of the product, to which no way was calculated."]}}, "log10_rate_of_the_fastest_reaction_per_site_per_second": {"r²SCAN+rVV10": [-1.0, -0.8, -0.7], "rev-vdW-DF2": [0.0, 0.0, 0.0], "optB88-vdW": [-1.0, -0.8, -0.7], "spread": [1.0, 0.8, 0.7]}}, "SiO₂": {"cell": "1.45 nm², 101 atoms before the gas, 1×1 k-points and 540 eV", "whole_molecule": {"held_by": "2 bonds between its Hf and the face's O and 2 hydrogen bonds between its Cl and the face's H", "shortest_distances_Å": {"its Hf to the face's O": 2.32, "its Cl to the face's H": 2.36}, "its_most_stretched_bond": "Hf–Cl, by 6%", "bader_charge_of_the_bound_molecule_e": -0.04, "binding_energy_eV": {"r²SCAN+rVV10": -1.32, "rev-vdW-DF2": -1.03, "optB88-vdW": -1.28, "HSE06-D3(BJ)": -1.36, "ωB97M-V": -1.44, "spread": "0.41 eV (31%)"}, "vibrations": "calculated", "desorption": {"log10_prefactor_per_second_at_250_C": 17.4, "log10_rate_constant_per_second": {"r²SCAN+rVV10": [3.0, 5.7, 7.6], "rev-vdW-DF2": [6.4, 8.5, 9.9], "optB88-vdW": [3.5, 6.2, 8.0], "HSE06-D3(BJ)": [2.5, 5.4, 7.3], "ωB97M-V": [1.6, 4.6, 6.7], "spread": [4.8, 3.9, 3.2]}}}, "fastest_reaction_by_r²SCAN+rVV10_at_250_C": {"equation": "O–H* + HfCl₄ → O–HfCl₃* + HCl", "sort": "exchange of its Cl with the face's O–H", "lengths_at_its_top_Å": {"O–H, parting": 1.39, "H–Cl, forming": 1.43, "Hf–O, forming": 2.1}, "top_eV": {"r²SCAN+rVV10": -0.73, "rev-vdW-DF2": -0.47, "optB88-vdW": -0.69, "HSE06-D3(BJ)": -0.73, "ωB97M-V": -0.72, "spread": "0.26 eV (36%)"}, "reaction_energy_with_the_by_product_in_the_gas_eV": {"r²SCAN+rVV10": -0.56, "rev-vdW-DF2": -0.43, "optB88-vdW": -0.59, "HSE06-D3(BJ)": -0.66, "ωB97M-V": -0.67, "spread": "0.24 eV (43%)"}, "desorption_barrier_of_the_by_product_eV": {"r²SCAN+rVV10": 0.5, "rev-vdW-DF2": 0.4, "optB88-vdW": 0.49, "HSE06-D3(BJ)": 0.43, "ωB97M-V": 0.49, "spread": "0.10 eV (20%)"}, "vibrations": "calculated", "log10_prefactor_per_second_at_250_C": 12.5}, "log10_rate_of_the_fastest_reaction_per_site_per_second": {"r²SCAN+rVV10": [4.2, 4.1, 4.0], "rev-vdW-DF2": [4.1, 3.7, 3.1], "optB88-vdW": [4.2, 4.1, 4.0], "HSE06-D3(BJ)": [4.2, 4.1, 4.0], "ωB97M-V": [4.1, 4.1, 4.0], "spread": [0.1, 0.4, 0.9]}}}, "comparison": {"about": "These are calculated steps on ideal slabs, and no forecast of whether or where a film grows, even where the methods agree. A rule that we built on such steps called 22 of 50 published cases of selective deposition rightly (44%), where always saying “no selectivity” gets 25. What follows comes from the same states as the rates above. The precursor's uptake is how often an empty site gains it for at least a second. Where the bound molecule stays that long, every collision is assumed to count, less any that a calculated saddle before that state turns back. Otherwise it's the collisions times the chance of its likeliest reaction that leaves its central atom there. It has a range where a product can fall back or carry that atom off, or where the whole molecule, if it ignored its neighbours, would fill most sites but leaves within a second, as the further step that uses that state up takes a second or no time. Where r²SCAN+rVV10 has a by-product leave within that second, its calculated exit is the further step, and gives no range.", "log10_of_the_precursor's_uptake_on_O-covered Ru_over_that_on_SiO₂": {"r²SCAN+rVV10": [0.0, 0.0, 0.0], "rev-vdW-DF2": [0.1, 0.4, 1.0], "optB88-vdW": [0.0, 0.0, 0.1], "spread": [0.1, 0.4, 1.0]}, "at_250_C": "By r²SCAN+rVV10, on O-covered Ru the precursor binds by 2.8 eV and stays, and is assumed to be taken up at every collision, which is an upper limit, as any barrier on its way in is left out. On SiO₂ the precursor is taken up by reacting (O–H* + HfCl₄ → O–HfCl₃* + HCl), at about 10^4 s⁻¹. Its calculated uptake is within tenfold on the two by all 3 methods. It's over 1 s⁻¹ on both by all 3 methods."}, "run_times": {"about": "Measured hours of all the calculations that this pair draws on, most of which other records share. A card is a GPU.", "programs": ["dft", "dft", "PET-MAD-S 1.6.0", "simple-dftd3 1.7"], "r²SCAN+rVV10": {"core_hours": 225.07}, "rev-vdW-DF2": {"core_hours": 32.18}, "optB88-vdW": {"core_hours": 31.13}, "HSE06-D3(BJ)": {"core_hours": 0.09, "card_hours": 0.02}, "ωB97M-V": {"core_hours": 0.2, "card_hours": 0.05}, "searches, and other runs": {"core_hours": 65.42, "card_hours": 0.03}}}